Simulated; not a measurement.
{"step": "NH3* → NH2* + H*", "covered_by": "PF3*, 3 in the cell, or 2.9 a nm²", "face": "Ru(0001)", "about": "Part of a network of reactions for the thermal atomic layer deposition of Ru on itself. The slab was cut from the crystal at rev-vdW-DF2's lattice (a = 2.711, c = 4.276 Å), and is 6.4 Å thick, with its lowest 50% of atoms held. In rev-vdW-DF2's tests of this slab with Cl, CO and an adatom, a finer k-mesh than the energies' moved an energy of adsorption by up to 0.01 eV (0.5%), a wider cell (where the site was the same) by 0.01 eV (0.6%), and more held layers by 0.07 eV (3.3%), where the percentages are of those energies' mean size.", "method": "Plane-wave PAW DFT in our DFT code. rev-vdW-DF2 made the structures and vibrations, from starts that learned potentials proposed, and r²SCAN+rVV10, optB88-vdW and RPBE are single points on those structures. optB88-vdW is close kin to rev-vdW-DF2, so their agreement shows little. RPBE has no dispersion, so it binds large fragments too weakly, to the slab and to each other. A star marks what is adsorbed. Energies are electronic, with no zero-point energy unless they say so. PET-MAD ran with D3 dispersion. The slab is Ru64, with its lowest 32 atoms held, in a cell of 1.02 nm² by 22.5 Å, with a dipole correction. Its k-mesh is 2×2 shifted for structures and 3×3 shifted for energies, which are extrapolated from a Gaussian smearing of 0.2 eV. Each energy had a search for lower electronic states. rev-vdW-DF2's also tested for a magnet, and the other methods have spin only where it found one. In a bond or a structure the slab's atoms are marked (s) and the layer's (l), and z is from the slab's highest atom under the layer alone. Atoms count as bonded within 1.22 times the sum of their covalent radii plus 0.1 Å, and hollows of different stacking aren't told apart. Wavenumbers are with the slab held still, so by the reduced mass the stretch of a bond to one of its atoms is too low, by up to about half where that atom is much the lighter. The layer is held still too, so the stretch of a heavy atom's bond to one of its light atoms can be several times too low. The layer's copies are spectators, and whatever the equation names is added to them. Every structure has that same count, which stay whole on the slab but are arranged anew, and its energy is taken against the layer alone, as its own search arranged it, which needn't be the lowest way. What is added can squeeze the spectators into the rest of a small cell, which can cost more than on a wide face at this coverage. Only a metal atom that is added, bare or in a complex, may bond to spectators, and not if one of its ligands is their like. Any other bond to one counts as another species, and so as another step. Whether such a layer would form, or last at a process's temperature, isn't tested here. Each reactant and product is at its lowest found, in a cell of its own with the whole layer.", "the_layer_alone_in_rev-vdW-DF2": {"copies_by_their_bonds": {"P to 1 Ru": 3}}, "search": "The learned potential PET-MAD began 18 scans and 40 guesses with the bonds half made, tried tops in 112 further arrangements of the spectators, and refined the lowest. DFT tried 3 of its lowest paths, and a lower one may exist. Moves between sites, of the spectators too, are taken to be faster than the step.", "known_errors": ["Against 15 barriers of small molecules on Ru, Rh, Ir and NiAl, derived from measurements (three are those of functionals that match molecular beams, one of them RPBE), the mean absolute error was 0.41 eV (46% of the mean size) in rev-vdW-DF2, 0.50 (55%) in r²SCAN+rVV10, 0.35 (39%) in optB88-vdW and 0.16 (18%) in RPBE. On average rev-vdW-DF2 put the 7 from the gas 0.56 eV (77%) too low, the 5 splittings on the surface 0.29 eV (31%) too low and the 3 recombinations 0.28 eV (22%) too high. In rev-vdW-DF2, 29 differences between them of over 0.2 eV (0.87 on average) were 58% off, and 86% had the right sign. So rev-vdW-DF2 missed our pass mark (0.2 eV and 25%, with differences under 50% off and 85% right in sign). RPBE met it. Trends between faces are barely tested. No measured case had a halogen, a precursor or a large ligand, or was on Mo or a silicide.", "That check is of clean faces. Among spectators only two values were checked, water's binding among O on Ru and CO's barrier to burning among O on Rh (with 0.44 of a layer, against the measured 0.5), and the mean absolute error was 0.18 eV (20% of the mean size) in rev-vdW-DF2, 0.33 (37%) in r²SCAN+rVV10, 0.18 (21%) in optB88-vdW and 0.27 (30%) in RPBE. These are too few for a pass.", "A lower arrangement may exist. A fragment that is no step's reactant has seldom had such a start.", "Of 161 random states and tops on covered faces, a search twice as long from another seed found one lower by over 0.1 eV for 29 (18%), by 1.12 eV at most, and only a higher one for 25. It found one for 1 of the 2 that had none.", "In 14 random cases with no spin in the narrower cells, VASP's r²SCAN+rVV10 gave the saddles' heights over their two ends within 0.008 eV of this program's on average (1.0% of their mean size), and 0.04 eV at worst."], "outcome": "The top is a saddle that was converged on DFT's forces, with a negative curvature along its mode. DFT relaxations from its two sides gave the structures before and after it. Those could stop at 0.05 eV/Å, so either may be a shelf and no true minimum.", "top_above_the_reactants_eV": {"covered": {"rev-vdW-DF2": 1.26, "r²SCAN+rVV10": 1.29, "optB88-vdW": 1.32, "RPBE": 1.43, "range": "0.17 eV, 13% of their mean size (0.06 eV without RPBE)"}, "clean": {"rev-vdW-DF2": 1.21, "r²SCAN+rVV10": 1.24, "optB88-vdW": 1.27, "RPBE": 1.36}}, "top_above_the_free_molecule_eV": {"covered": {"rev-vdW-DF2": -0.11, "r²SCAN+rVV10": -0.17, "optB88-vdW": -0.05, "RPBE": 0.63, "range": "0.80 eV, 333% of their mean size (0.12 eV without RPBE)", "signs": "differ, but only by RPBE's"}, "clean": {"rev-vdW-DF2": 0.03, "r²SCAN+rVV10": -0.06, "optB88-vdW": 0.1, "RPBE": 0.72}}, "top_above_the_products_eV": {"covered": {"rev-vdW-DF2": 1.3, "r²SCAN+rVV10": 1.37, "optB88-vdW": 1.3, "RPBE": 1.29, "range": "0.08 eV, 6% of their mean size (0.07 eV without RPBE)"}, "clean": {"rev-vdW-DF2": 1.39, "r²SCAN+rVV10": 1.48, "optB88-vdW": 1.39, "RPBE": 1.38}}, "reaction_energy_eV": {"covered": {"rev-vdW-DF2": -0.04, "r²SCAN+rVV10": -0.08, "optB88-vdW": 0.03, "RPBE": 0.14, "range": "0.22 eV, of values near zero (0.11 eV without RPBE)", "signs": "differ, but only by RPBE's"}, "clean": {"rev-vdW-DF2": -0.18, "r²SCAN+rVV10": -0.24, "optB88-vdW": -0.12, "RPBE": -0.01}}, "rise_of_the_top_from_the_clean_face_eV": {"rev-vdW-DF2": -0.13, "r²SCAN+rVV10": -0.11, "optB88-vdW": -0.16, "RPBE": -0.09, "range": "0.07 eV, 57% of their mean size (0.05 eV without RPBE)", "signs": "agree"}, "rates": {"about": "By transition-state theory, at kT/h over the highest in free energy of the top and the two sides, with no tunnelling, diffusion or count of equivalent paths. Where two fragments meet, a constant is per site, and is to be multiplied by both coverages. The adsorbate's atoms vibrate harmonically on a rigid slab, with imaginary modes and those under 50 cm⁻¹ raised to that, which understates the entropy of what is loosely bound. They leave out the layer's own vibrations and the entropy of its arrangements.", "°C": [200, 300, 400], "forward": {"rev-vdW-DF2_zero_point_change_to_the_top_eV": -0.18, "rev-vdW-DF2_prefactor_over_the_top_at_300_°C_per_s": "1.8e+12", "log10_rate_constant_per_s": {"rev-vdW-DF2": [0.7, 2.8, 4.2], "r²SCAN+rVV10": [0.4, 2.5, 4.0], "optB88-vdW": [0.1, 2.2, 3.8], "RPBE": [-1.1, 1.3, 3.0], "range": [1.8, 1.5, 1.2], "range_without_RPBE": [0.6, 0.6, 0.4]}}, "backward": {"rev-vdW-DF2_zero_point_change_to_the_top_eV": -0.02, "rev-vdW-DF2_prefactor_over_the_top_at_300_°C_per_s": "1.8e+13", "log10_rate_constant_per_s": {"rev-vdW-DF2": [-0.5, 2.0, 3.7], "r²SCAN+rVV10": [-1.2, 1.4, 3.2], "optB88-vdW": [-0.4, 2.0, 3.7], "RPBE": [-0.4, 2.1, 3.8], "range": [0.8, 0.7, 0.6], "range_without_RPBE": [0.8, 0.6, 0.5]}}, "from_the_gas": {"about": "Of an ideal gas that is trapped at every collision, and then either leaves or takes this step, on 15 sites a nm². It assumes a free way to where the path begins, which may be a ready hole in the layer, so the real chance may be orders of magnitude lower.", "collisions_per_site_and_s_at_10_Pa": [20000.0, 18000.0, 16000.0], "log10_chance_per_collision_if_the_way_in_is_free": {"rev-vdW-DF2": [-1.3, -1.6, -1.7], "r²SCAN+rVV10": [-0.7, -1.0, -1.3], "optB88-vdW": [-1.9, -2.1, -2.1], "RPBE": [-9.2, -8.1, -7.2], "range": [8.5, 7.1, 5.9], "range_without_RPBE": [1.2, 1.1, 0.8]}}}, "in_rev-vdW-DF2": {"apart": {"NH3*": "N to 1 Ru", "H*": "H to 3 Ru", "NH2*": "N to 2 Ru"}, "along_the_path": {"before": {"eV_against_the_top_on_the_structures_mesh": -1.1, "parting_N1–H4_Å": 1.03, "bonded": "N to 1 Ru"}, "top": {"eV_against_the_top_on_the_structures_mesh": 0.0, "parting_N1–H4_Å": 1.43, "bonded": "N to 2 Ru; H to 1 Ru"}, "after": {"eV_against_the_top_on_the_structures_mesh": -1.28, "parting_N1–H4_Å": 2.94, "bonded": "N to 2 Ru; H to 3 Ru"}}, "at_the_top": {"bonds_to_the_slab_Å": {"N1–Ru(s)": [2.18, 2.22], "H4–Ru(s)": [1.72]}, "own_bonds_Å": {"N1–H2": 1.03, "N1–H3": 1.03}, "bader_charge_e": -0.07, "bader_charges_e": {"N1": -0.98, "H2": 0.4, "H3": 0.4, "H4": 0.11}, "work_function_eV": {"the_layer_alone": 5.68, "with_it": 5.28}, "wavenumbers_cm-1": "1200i 160 224 262 453 623 938 979 1502 1696 3299 3385", "to_the_nearest_spectators_Å": ["H2–F(l) 2.63", "H3–F(l) 2.73", "N1–P(l) 3.98"], "structure_Å": "N1 0.00 0.00 1.72; H2 -0.11 -0.83 2.31; H3 -0.11 0.83 2.32; H4 1.43 0.00 1.69; Ru(s) -1.32 0.05 -0.07; Ru(s) 1.31 0.01 -0.02; F(l) 0.82 -3.22 2.92; F(l) 0.90 3.29 2.95; P(l) -3.96 0.06 2.18"}}, "doubts": ["The barrier to getting through the layer from the gas has no estimate here, and may be what limits this step."], "run_times": ["a search for a fragment's layers with the learned potential PET-MAD (96 atoms): 1,696 s on 16 vCPUs (AMD EPYC).", "anneals by molecular dynamics, and relaxations with a learned potential, and not DFT (76 atoms): 89 s on one shared H100.", "relaxations with a learned potential, and not DFT (76 atoms): 2 s on one shared H100.", "rev-vdW-DF2 relaxation of a slab in our DFT code, 4 runs (76 atoms): 71 to 138 s each on 16 vCPUs (AMD EPYC).", "rev-vdW-DF2 single point on a slab in our DFT code, with a search for lower electronic states, 3 runs (76 to 80 atoms): 54 to 309 s each on 16 vCPUs (AMD EPYC, Intel Xeon).", "a search for a fragment's poses with the learned potential PET-MAD (68 atoms): 71 s on 16 vCPUs (AMD EPYC).", "a search for a step's saddles with the learned potential PET-MAD, 2 runs (68 to 80 atoms): 505 to 965 s each on 16 vCPUs (AMD EPYC).", "a search for a fragment's poses among spectators with the learned potential PET-MAD (80 atoms): 378 s on 16 vCPUs (Intel Xeon).", "rev-vdW-DF2 search for a saddle and its ends in our DFT code, with the learned potential PET-MAD choosing the steps (80 atoms): 1,124 s on 16 vCPUs (AMD EPYC).", "r²SCAN+rVV10 single point on a slab in our DFT code, with a search for lower electronic states, 2 runs (76 to 80 atoms): 125 to 126 s each on 16 vCPUs (AMD EPYC).", "optB88-vdW single point on a slab in our DFT code, with a search for lower electronic states, 2 runs (76 to 80 atoms): 47 to 84 s each on 16 vCPUs (AMD EPYC).", "RPBE single point on a slab in our DFT code, with a search for lower electronic states, 2 runs (76 to 80 atoms): 32 to 43 s each on 16 vCPUs (AMD EPYC).", "rev-vdW-DF2 force constants of an adsorbate by finite differences in our DFT code (80 atoms): 261 s on 16 vCPUs (AMD EPYC)."]}